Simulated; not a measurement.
{"formula": "Cu3In", "space_group": "Pmmn", "property": "Bader charges", "method": {"name": "r²SCAN, with Bader's analysis of the density", "program": "our DFT code", "known_error": "In our tests on over 100 crystals, our DFT code's and VASP's mean charges of an element differed by 0.01 e in the median, and by about 0.3 e at most, in perchlorates, where our DFT code's match a calculation with all the electrons."}, "notes": ["A Bader charge is not an oxidation state: in a salt it's usually smaller, and in an alloy it also counts how the atoms share the space.", "Our own script averages the atoms' charges, and gives any maximum of the density on a bond between two like atoms of a non-metal or metalloid to those atoms.", "Electrons between the atoms, as in an electride, count as an atom's unless the density has a maximum there."], "values": {"mean_charges_e": {"Cu": -0.12, "In": 0.37}, "mean_basin_volumes_Å3": {"Cu": 12.9, "In": 16.6}}, "structure": {"origin_choice": 2, "cell": {"a": 4.295, "b": 5.354, "c": 4.818}, "sites": [["Cu", "2a", 0.25, 0.25, 0.2066], ["Cu", "4e", 0.25, 0.5047, 0.6502], ["In", "2b", 0.25, 0.75, 0.147]], "relaxed_in": "r²SCAN", "starting_structure": "a calculated one from the Alexandria database"}, "ground_state": {"method": "r²SCAN", "program": "our DFT code", "energy_above_hull_meV_per_atom": 24, "magnetic_order": "none"}, "run_times": {"this_property": ["Our DFT code, r²SCAN single point with Bader charges (8 atoms, 784 k-points): 31 s on 4 vCPUs (AMD EPYC)."]}}